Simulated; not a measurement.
{"formula": "V7Si", "space_group": "I4/mmm", "property": "phonon-limited electrical resistivity", "method": {"name": "Harmonic phonons and their coupling to the electrons by linear response in r²SCAN, without spin–orbit coupling, and then the Boltzmann equation, whose result our own script scales to the converged plasma energy", "program": "dft", "known_error": "In our tests it gave 0.35 to 1.6 times the measured resistivities of 37 compounds, and typically 0.85 times."}, "notes": ["The mesh of phonons stands for a supercell 12 Å wide. The electrons' smearing of 0.4 eV, with which the phonons were calculated, can hide a weak charge-density wave. For the sums over the Fermi surface, the phonons and their coupling were interpolated onto a much denser mesh.", "The resistivity that is given without an axis is the inverse of the conductivity's mean over directions, the mean free path is a mean too, and the plasma energy a root mean square.", "Spin fluctuations are left out, and if they are strong here they would add to the resistivity.", "In our tests on 20 superconductors, λ in r²SCAN was typically 1.5 times the value inferred from experiment."], "caution": "Some of these results are doubtful; see the notes after them.", "structure": {"cell": {"a": 4.213, "c": 11.82}, "sites": [["V", "2a", 0, 0, 0], ["V", "4e", 0, 0, 0.2515], ["V", "8g", 0, 0.5, 0.128], ["Si", "2b", 0, 0, 0.5]], "relaxed_in": "r²SCAN", "starting_structure": "a calculated one from the Alexandria database"}, "values": {"resistivity_300K_microohm_cm": 85, "resistivity_by_axis_300K_microohm_cm": {"a": 76, "c": 110}, "resistivity_rise_300K_percent_per_K": 0.38, "resistivity_77K_microohm_cm": 11, "resistivity_of_8nm_wire_along_best_of_three_axes_300K_microohm_cm": 82, "current_weighted_mean_free_path_300K_nm": 1.1, "drude_lifetime_300K_fs": 4.0, "electronic_thermal_conductivity_by_wiedemann_franz_300K_W_per_m_K": 8.7, "plasma_energy_eV": 3.8, "plasma_energy_by_axis_eV": {"a": 4.0, "c": 3.4}, "states_of_both_spins_at_fermi_level_per_eV_per_atom": 1.47, "electron_phonon_coupling_lambda": 1.27, "transport_electron_phonon_coupling": 1.27, "phonon_energy_below_which_half_of_the_transport_coupling_lies_meV": 21, "phonon_energy_below_which_half_of_the_resistivity_at_77K_lies_meV": 18}, "ground_state": {"method": "r²SCAN", "program": "dft", "energy_above_hull_meV_per_atom": 69, "magnetic_order": "none"}, "notes_on_the_results": {"notes": ["The density of states is averaged over much less than 0.1 eV, and a mean over that range differs from it.", "In μΩ cm, the resistivity is 1207 times the transport coupling, λ_tr, over the square of the plasma energy in eV, times 0.94 for how fully 300 K excites the phonons, and times 0.86 for the rest: the current favours the states that scatter least, and the bands change within kT of the Fermi level. The rise with temperature and the value at 77 K are by Ziman's formula, which at 77 K lay 10 to 80% above the full Boltzmann equation in our tests.", "The mean free path is so short that a real crystal's resistivity would begin to saturate, below the value given. The wire is a square one along a, the best of three directions at right angles, whose walls scatter every electron diffusely. Wires in other directions may differ: in our two tests on cubic metals, they gave up to 7% more in NiAl, and about twice as much in ReO₃.", "The mean free path isn't scaled to the converged plasma energy, and its convergence with the mesh for the Fermi surface wasn't checked. With an eighth of the points on the mesh for the Fermi surface, the resistivity comes out within 1%, and the wire's differs by under 1%. The density of states on the mesh for the Fermi surface is 6% above the converged one, so λ is probably about as much too high. The figure that is given for the states at the Fermi level is the converged one, and not the mesh's. There were 2 runs, in which the phonons' mesh, the k-points and the Fermi surface's mesh stood for supercells of the following widths. At 12, 36 and 95 Å, the Fermi surface wasn't well resolved, and λ was 1.27. The run at 12, 36 and 143 Å gave this result. The phonons' own mesh wasn't refined. At q = (0.5, 0, 0.5) in the reciprocal axes of the cell that is given, where a distortion would double the primitive cell, the phonons are merely interpolated, so an instability there could be missed."]}, "run_times": {"this_property": ["r²SCAN single point, 2 runs (8 atoms): 5 s (100 k-points) and 12 s (864 k-points) on 4 vCPUs (Intel Xeon).", "r²SCAN relaxation (8 atoms, 400 k-points, 2 steps): 12 s on 4 vCPUs (Intel Xeon).", "r²SCAN DFPT electron–phonon coupling with its ground state, Boltzmann resistivity and Eliashberg equations, 2 runs (8 atoms, 432 k-points, 16-point q-mesh): 31 min (8,192-point fine k- and q-mesh) and 65 min (27,648-point fine k- and q-mesh) on 60 vCPUs (AMD EPYC).", "Together these used 95 vCPU-hours."]}}